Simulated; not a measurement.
{"formula": "C12H8N2O4Zn", "space_group": "Fdd2", "property": "effective masses", "method": {"name": "r²SCAN+rVV10 without spin–orbit coupling or phonons, as the bare bands' conductivity masses, averaged over each edge's carriers at 300 K", "program": "The DFT code and BoltzTraP2 26.3.1"}, "notes": ["The layers lie in the ac plane.", "A carrier's mass is the harmonic mean over directions.", "The distance to the next band is the least at one k-point, among the states within 0.1 eV of the edge.", "A density-of-states mass gives the effective density of states at 300 K, and can lie under the conductivity mass where a band isn't parabolic.", "Coordinates of k are in the reciprocal axes of the conventional cell.", "The remaining notes are on the crystal's structure and ground state.", "The gap in r²SCAN+rVV10 is typically 20 to 30% too narrow, by our tests."], "caution": "Some of these results are doubtful; see the notes after them.", "values": {"electron_mass_mₑ": 15, "electron_masses_by_direction_mₑ": {"along a": 10, "along c": 15, "along b": 32}, "electron_mass_within_layers_mₑ": 12, "electron_density_of_states_mass_mₑ": 18, "effective_density_of_conduction_states_at_300_K_per_cm3": 1.9e+21, "conduction_bottom_at": "zone-boundary point k = (0, 1, 0)", "distance_to_the_next_conduction_band_eV": 0.0, "hole_mass_mₑ": 13, "hole_masses_by_direction_mₑ": {"along a": 9.4, "along c": 14, "along b": 19}, "hole_mass_within_layers_mₑ": 11, "hole_density_of_states_mass_mₑ": 8.4, "effective_density_of_valence_states_at_300_K_per_cm3": 6.1e+20, "valence_top_at": "Γ", "distance_to_the_next_valence_band_eV": 0.0}, "structure": {"cell": {"a": 12.636, "b": 19.522, "c": 8.938}, "sites": [["N", "16b", 0.0919, 0.0616, 0], ["H", "16b", -0.0005, 0.1475, 0.0349], ["H", "16b", 0.0269, 0.0759, 0.5079], ["H", "16b", 0.0545, 0.2319, 0.209], ["H", "16b", 0.1166, 0.2245, 0.8846], ["Zn", "8a", 0, 0, 0.1356], ["C", "16b", 0.0025, 0.3244, 0.1005], ["C", "16b", 0.0248, 0.3935, 0.0784], ["C", "16b", 0.071, 0.1286, 0.9816], ["C", "16b", 0.0708, 0.2856, 0.1877], ["C", "16b", 0.0938, 0.2088, 0.5366], ["C", "16b", 0.1135, 0.4209, 0.1479], ["O", "16b", 0.1058, 0.4263, 0.6858], ["O", "16b", 0.1211, 0.2667, 0.5819]], "relaxed_in": "r²SCAN+rVV10", "starting_structure": "a measured one from the Crystallography Open Database"}, "ground_state": {"method": "r²SCAN+rVV10", "program": "dft", "energy_above_hull_meV_per_atom": 208, "magnetic_order": "none"}, "notes_on_the_results": {"notes": ["Two bands meet at the conduction bottom, to within 5 meV.", "The remaining notes are on the crystal's structure and ground state.", "Its volume ends 6% smaller than in the measured structure from which it began. The calculation leaves out thermal and zero-point expansion."], "on_the_method": {"known_error": "We have no test on bands as narrow as its electrons' and holes', whose masses depend strongly on the functional, and whose real carriers often hop as small polarons."}}, "run_times": {"this_property": ["r²SCAN+rVV10 single point with band energies, 6 runs (54 atoms, 3×3×3 k-mesh): from 11 s (bands at 1 k-point) to 1.9 min (bands at 320 k-points) on 16 vCPUs (AMD EPYC), summing to 5.7 min.", "BoltzTraP2, band interpolation and Boltzmann transport (54 atoms, 10 bands, 191 irreducible k-points): 4 s on 4 vCPUs (AMD EPYC).", "Together these used 92 vCPU-minutes."]}}